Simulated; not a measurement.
{"formula": "FeIr2Pt", "space_group": "I-4m2", "property": "magnetic ground state among collinear orders", "method": {"name": "r²SCAN", "program": "dft", "known_error": "On metals of V to Ni other than oxides and halides in our tests, it told rightly whether a magnet has a net moment or is an antiferromagnet in 82 of 96, made strong magnets' net moments 14% too large on average, and gave moments to 13 of 22 that have no magnetic order. Its competing phases and elements may have used any of our builds. Put on one zero, their energies agreed within 0.13 meV per atom in nine of ten, but about one magnetic run in fifty ended in another state."}, "notes": ["The moments are spins alone, and a site's is that within a sphere whose radius is about 0.4 of its atom's shortest bond.", "A label such as Ir1 counts that element's sites, in the structure's order.", "The values with spin–orbit coupling rest on a further run, with no atom moved and the spins started along c. All the others leave it out.", "Moments that are too large can reverse the polarisation's sign, as they do in iron.", "r²SCAN puts the magnetic metals Cr, Fe and Co too low in energy beside many of their compounds, so one that has been made can seem unstable, most of all where that element is among its competing phases.", "In our tests r²SCAN made most magnetic metals' net moments too large, a few by over half. A weak moment can be several times too large, and even a large one may not be real."], "caution": "Some of these results are doubtful; see the notes after them.", "structure": {"cell": {"a": 3.837, "c": 7.642}, "sites": [["Fe", "2a", 0, 0, 0], ["Ir", "2b", 0, 0, 0.5], ["Ir", "2c", 0, 0.5, 0.25], ["Pt", "2d", 0, 0.5, 0.75]], "relaxed_in": "r²SCAN", "starting_structure": "a calculated one from the Alexandria database"}, "values": {"magnetic_order": "ferromagnetic", "kind_of_order_is_decided_in_this_method": true, "net_moment_μB_per_formula_unit": 3.71, "magnetisation_T": 0.77, "site_moments_μB": {"Fe": 3.34, "Ir1": 0.15, "Ir2": 0.18, "Pt": 0.16}, "spin_polarisation_at_fermi_level_percent": -17, "with_spin_orbit": {"sizes_of_spin_moments_μB": {"Fe": 3.32, "Ir": 0.17, "Pt": 0.17}, "net_spin_moment_μB_per_formula_unit": 3.71}, "without_it_on_the_same_k_points": {"sizes_of_spin_moments_μB": {"Fe": 3.34, "Ir": 0.16, "Pt": 0.16}, "net_spin_moment_μB_per_formula_unit": 3.7}, "list_of_orders": [{"order": "parallel spins", "energy_meV_per_magnetic_atom": 0}, {"order": "spins opposed in 1/4 of the Fe–Fe pairs at 3.84 Å and 1/4 at 4.69 Å", "energy_meV_per_magnetic_atom": 25}, {"order": "spins opposed in half of the Fe–Fe pairs at 3.84 Å and half at 4.69 Å", "energy_meV_per_magnetic_atom": 34}, {"order": "spins opposed in none of the Fe–Fe pairs at 3.84 Å and all at 4.69 Å", "energy_meV_per_magnetic_atom": 57}, {"order": "spins opposed in all of the Fe–Fe pairs at 3.84 Å and half at 4.69 Å", "energy_meV_per_magnetic_atom": 119}]}, "ground_state": {"method": "r²SCAN", "program": "dft", "energy_above_hull_meV_per_atom": 73}, "notes_on_the_results": {"notes": ["By their coarse meshes of k-points, the list's energies can be several meV off.", "The polarisation is averaged over about 0.1 eV, and is negative since it favours the minority spin.", "This is the lowest state found from seven collinear starts. The list's distances and energies, per Fe, are from rougher runs with fewer k-points, on the structure relaxed from parallel spins. With the two compared states relaxed and with the full k-points, the best other state of short period (spins opposed in half of the pairs at 3.84 Å and half at 4.69 Å) lies 36 meV per Fe higher. An order that turns over less often, as with two layers up and two down, or unevenly, as with one spin in four, lies closer to parallel spins, at +16.0 meV per Fe with the full k-points, but isn't counted as the best other state. The list leaves out further states, from +103 up."]}}